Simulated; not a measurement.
{"formula": "MgZnNI", "space_group": "Pnma", "property": "relaxed structure and formation energy", "method": {"name": "r²SCAN", "program": "dft", "known_error": "On compounds other than oxides and halides in our tests, it missed measured formation enthalpies by 0.06 eV per atom and volumes by 1.6% on average. Its competing phases and elements may have used any of our builds. Put on one zero, their energies agreed within 0.13 meV per atom in nine of ten, but about one magnetic run in fifty ended in another state."}, "notes": ["A learned potential took the relaxation's first steps, and DFT finished it. No distortion of lower symmetry was looked for, except any that an order of spins or orbitals brings, so the crystal may be unstable against one.", "The values with spin–orbit coupling rest on a further run, with no atom moved. All the others leave it out.", "The hull is built from a list of measured and predicted phases of these elements, in the same method. Most of those were relaxed by a learned potential and then loosely by DFT, which in a few left the potential's cell as it was.", "Our list of phases has no other structure of this formula, so none was compared.", "The gap in r²SCAN is typically 20 to 30% too narrow, by our tests."], "values": {"formation_energy_eV_per_atom": -0.699, "energy_above_hull_meV_per_atom": 2, "cohesive_energy_eV_per_atom": 3.01, "band_gap_eV": 3.06, "gap_is_direct": true, "least_direct_gap_eV": 3.06, "density_g_per_cm3": 4.6, "volume_Å3_per_atom": 20.79, "magnetic_order": "none", "formation_energy_with_spin_orbit_eV_per_atom": -0.692, "band_gap_with_spin_orbit_eV": 2.97, "least_direct_gap_with_spin_orbit_eV": 3.01, "dimensions_of_bonding": 3, "is_polar": false, "nearest_neighbours_Å": {"Zn–N": 1.87, "Mg–N": 2.05, "Mg–I": 2.95}, "neighbours": {"Mg": "2 N at 2.05 Å (145° apart) and 3 I (1 at 2.95 and 2 at 3.12 Å) [distorted MgN₂I₃ trigonal bipyramid]", "Zn": "2 N at 1.87 Å (180° apart), 2 Zn at 3.04 Å, 4 Mg (2 at 3.16 and 2 at 3.18 Å) and 4 I (2 at 3.36 and 2 at 3.49 Å)", "N": "2 Zn at 1.87 Å and 2 Mg at 2.05 Å", "I": "3 Mg (1 at 2.95 and 2 at 3.12 Å) and 4 Zn (2 at 3.36 and 2 at 3.49 Å)"}, "shortest_distances_of_other_pairs_Å": {"Mg–Mg": 3.49}, "lowest_mixture_of_other_formulas": [{"formula": "Mg2ZnN2", "space_group": "I4/mmm", "share_of_atoms": 0.417, "formation_energy_eV_per_atom": -0.673, "structure_is_from": "our own calculations"}, {"formula": "Zn2NI", "space_group": "Pnma", "share_of_atoms": 0.333, "formation_energy_eV_per_atom": -0.341, "structure_is_from": "the Materials Project"}, {"formula": "MgI2", "space_group": "P-3m1", "share_of_atoms": 0.25, "formation_energy_eV_per_atom": -1.23, "structure_is_from": "the Materials Project"}], "energy_above_that_mixture_meV_per_atom": 2}, "structure": {"cell": {"a": 6.659, "b": 6.071, "c": 8.229}, "sites": [["Mg", "4c", 0.1492, 0.25, 0.3145], ["Zn", "4a", 0, 0, 0], ["N", "4c", 0.448, 0.25, 0.3738], ["I", "4c", 0.424, 0.25, 0.8762]], "relaxed_in": "r²SCAN", "before_relaxation": {"source": "a calculated one, made by putting other elements into a structure from the Materials Project or the Crystallography Open Database and relaxing it with the learned potential PET-OMat", "space_group": "Pnma", "cell": {"a": 6.741, "b": 6.132, "c": 8.264}, "sites": [["Mg", "4c", 0.1504, 0.25, 0.3147], ["Zn", "4a", 0, 0, 0], ["N", "4c", 0.4484, 0.25, 0.3729], ["I", "4c", 0.4247, 0.25, 0.8782]]}}, "notes_on_the_results": {"notes": ["Through its 2 N and 3 I, Mg shares edges with 2 Mg and 4 Zn, and corners with 4 Mg (Mg–N/I–Mg 117 to 154°) and 8 Zn. Through its 2 N and 4 I, Zn shares faces with 2 Zn, edges with 4 Mg, and corners with 8 Mg and 8 Zn (Zn–I–Zn 101 to 126°).", "The formation energy is relative to hcp Mg, hcp Zn, N₂ molecules and solid I₂.", "No moments survive from a start with parallel spins.", "The band gap is direct, at Γ."]}, "run_times": {"relaxation_and_ground_state": ["The learned potential PET-MAD, first guess at the structure, which DFT may not use (16 atoms): 13 s on 4 vCPUs (AMD EPYC).", "r²SCAN single point, 3 runs (16 atoms): from 12 s (24 k-points) to 25 s (120 k-points) on 4 vCPUs (Intel Xeon), summing to 61 s.", "r²SCAN relaxation (16 atoms, 36 k-points, 5 steps): 26 s on 4 vCPUs (Intel Xeon).", "r²SCAN single point with band energies (16 atoms, 36 k-points, bands at 55 k-points): 11 s on 16 vCPUs (AMD EPYC).", "r²SCAN single point with band energies, 3 runs (16 atoms, 36 k-points): from 15 s (bands at 11 k-points) to 16 s (bands at 10 k-points) on 4 vCPUs (Intel Xeon), summing to 47 s.", "r²SCAN+SOC single point with band energies (16 atoms, 24 k-points, bands at 13 k-points): 9 s on 16 vCPUs (AMD EPYC).", "Together these used 15 vCPU-minutes."]}}